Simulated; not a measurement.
{"formula": "Cs2ScBr5", "space_group": "I4mm", "property": "electric field gradients and quadrupole couplings", "method": {"name": "r²SCAN+rVV10", "program": "dft", "known_error": "In our tests on 74 crystals, 83 quadrupole couplings of various elements lay typically 10% from the measured ones, and within 25% four times in five, though small ones can be far off."}, "notes": ["The gradients are for atoms at rest. Vzz is the tensor's principal value of largest size. A coupling is the size of eQVzz/h, for the isotope's tabulated quadrupole moment Q (Stone, IAEA, INDC(NDS)-0833, 2021). A site's number counts its element's sites in the structure's order.", "The remaining notes are on the crystal's structure and ground state.", "The gap of a halide in r²SCAN+rVV10 is typically 25 to 35% too narrow, by our tests."], "caution": "Some of these results are doubtful; see the notes after them.", "values": {"sites": {"Cs": {"Vzz_1e21_V_per_m2": 2.64, "asymmetry": 0.27, "isotope": "133Cs", "quadrupole_coupling_size_MHz": 0.219, "highest_NQR_line_MHz": 0.047}, "Sc": {"Vzz_1e21_V_per_m2": 3.26, "asymmetry": 0.0, "isotope": "45Sc", "quadrupole_coupling_size_MHz": 17.3, "highest_NQR_line_MHz": 3.72}, "Br1": {"Vzz_1e21_V_per_m2": 7.69, "asymmetry": 0.0, "Vzz_axis": "along c (towards a neighbouring Sc)", "isotope": "79Br", "quadrupole_coupling_size_MHz": 57.4, "highest_NQR_line_MHz": 28.7}, "Br2": {"Vzz_1e21_V_per_m2": 8.25, "asymmetry": 0.91, "Vzz_axis": "at right angles to c", "isotope": "79Br", "quadrupole_coupling_size_MHz": 61.6, "highest_NQR_line_MHz": 34.8}}}, "structure": {"cell": {"a": 7.965, "c": 9.982}, "sites": [["Cs", "4b", 0, 0.5, 0], ["Sc", "2a", 0, 0, 0.2071], ["Br", "2a", 0, 0, 0.9606], ["Br", "8c", 0.2278, 0.2278, 0.2556]], "relaxed_in": "r²SCAN+rVV10", "starting_structure": "a calculated one from the Alexandria database"}, "ground_state": {"method": "r²SCAN+rVV10", "program": "dft", "energy_above_hull_meV_per_atom": 65, "magnetic_order": "none"}, "notes_on_the_results": {"notes": ["By Löwdin's projections, Br1's p orbital along the axis of Vzz holds 1.72 electrons, and the two across it 1.81 each on average; Br2's p orbital along the axis of Vzz holds 1.77 electrons, and the two across it 1.83 each on average. These counts move charge from anions to cations, so they compare only between sites with like neighbours, and to about 0.03 electron. In our tests an imbalance of under 0.2 electron followed the gradient poorly.", "Where the asymmetry is near 1, Vzz's sign and axis say little.", "The remaining notes are on the crystal's structure and ground state.", "Another structure of this formula, one from Alexandria in space group P4/mmm, lies 29 meV per atom below the crystal."]}, "run_times": {"this_property": ["r²SCAN+rVV10 single point with electric field gradients (8 atoms, 5×5×5 k-mesh): 31 s on 4 vCPUs (Intel Xeon).", "r²SCAN+rVV10 single point (8 atoms, 5×5×5 k-mesh): 29 s on 4 vCPUs (Intel Xeon).", "Together these used 4.0 vCPU-minutes."]}}